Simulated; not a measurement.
{"formula": "FeOCl", "space_group": "Pmmn", "property": "orbital make-up of the electronic states", "method": {"name": "r²SCAN+U+rVV10 (U = 2.5 eV on Fe), with Löwdin's projections of the states", "program": "our DFT code", "known_error": "In our tests on eleven compounds of Cr to Ni, VASP's U, which acts on other orbitals than our DFT code's, gave the d states 1 to 9 points more of the valence edge, in one made the lowest empty state another band's, and moved the d states' centre up by up to 0.4 eV and the anion's p down by up to 0.6 in the five where those were compared, while another choice of orbitals often changes a share by 10 to 60% of itself."}, "notes": ["Our DFT code projects the states on free atoms' orbitals, made orthogonal by Löwdin's method, and our own script averages over energy, so counts and shares are approximate.", "A shell's centre is the mean energy of the middle 80% of its filled states, over all its element's atoms, and its marks are the means around their 10% and 90% points. Its count includes its share of the bonds, so a formally empty shell has one too.", "What a shell has below the lowest energy that is counted, as in the 2s bands of N, O and F, is left out, so its count can be short.", "Energies are from the valence-band top, and states are counted down to −12 eV. A shell may have gaps between its marks, so its centre is a mean and needn't be a level. Weight in a distant band can pull a mark far out, and the centre too.", "The U lowers the filled states of the shell that it acts on and raises the empty ones, so these figures depend on its size.", "The shares of the highest filled and the lowest empty state are means over any states that are degenerate with them. Those within 0.3 eV can differ, since a flatter band nearby can outweigh that state.", "The rest of the states lies in shells that aren't named, such as most elements' outer s, or in no orbital, as between the atoms. Most metals' empty p shells aren't projected on, so their neighbours' counts and shares take in part of that weight.", "The remaining notes are on the crystal's structure and ground state.", "In our tests on oxides, the gap in r²SCAN with a U missed measured ones by 0.5 eV on average, and was about as often too wide as too narrow.", "r²SCAN+U+rVV10 can choose the wrong magnetic order, or give one to a crystal that really has none."], "caution": "The crystal's structure or ground state is in some doubt; see the notes after the results.", "values": {"filled_shells": {"Fe 3d": {"electrons_per_atom": 5.7, "centre_eV": -5.72, "lower_mark_eV": -7.1, "upper_mark_eV": -1.9}, "O 2p": {"electrons_per_atom": 5.2, "centre_eV": -3.01, "lower_mark_eV": -6.3, "upper_mark_eV": -0.7}, "Cl 3p": {"electrons_per_atom": 5.5, "centre_eV": -1.99, "lower_mark_eV": -4.0, "upper_mark_eV": -0.7}}, "shares_within_0.3_eV_of_the_valence_band_top_percent": {"Cl 3p": 41, "O 2p": 40, "Fe 3d": 18, "the rest": 2}, "shares_within_0.3_eV_of_the_conduction_band_bottom_percent": {"Fe 3d": 91, "O 2p": 5, "Cl 3p": 2, "the rest": 2}, "shares_of_the_highest_filled_state_percent": {"Cl 3p": 67, "O 2p": 21, "Fe 3d": 12, "the rest": 1}, "shares_of_the_lowest_empty_state_percent": {"Fe 3d": 96, "O 2p": 2, "the rest": 3}}, "structure": {"origin_choice": 2, "cell": {"a": 3.297, "b": 3.779, "c": 7.9}, "sites": [["Fe", "2a", 0.25, 0.25, 0.1155], ["O", "2b", 0.25, 0.75, 0.048], ["Cl", "2b", 0.25, 0.75, 0.668]], "relaxed_in": "r²SCAN+U+rVV10 (U = 2.5 eV on Fe)", "starting_structure": "a measured one from the Crystallography Open Database"}, "ground_state": {"method": "r²SCAN+U+rVV10", "program": "our DFT code", "energy_above_hull_meV_per_atom": 1, "magnetic_order": "antiferromagnetic"}, "notes_on_the_results": {"notes": ["The remaining notes are on the crystal's structure and ground state.", "In its magnetic order, a distortion strains the crystal by up to 0.3%, which is averaged out in the structure that is given."]}, "run_times": {"this_property": ["Our DFT code, r²SCAN+U+rVV10 single point with density of states (12 atoms, 128 k-points, 952-point k-mesh for the density of states, spin-polarised): 32 s on 16 vCPUs (AMD EPYC)."]}}